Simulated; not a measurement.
{"formula": "Y3Co4B4C3", "space_group": "I4/mmm", "property": "magnetic moments under pressure", "method": {"name": "r²SCAN, from cells of slightly less and more volume with the shape and atoms relaxed, at 0 K", "program": "dft", "known_error": "In our tests of r²SCAN on three strongly magnetic metals, the net moment's fall with pressure was within 12% of the measured one in two of them, but three times too small in YFe₂, and in 29 crystals whose d ln m/d ln V was 1 or more, another meta-GGA found no magnetic order in half, and typically differed by a factor of two in the rest."}, "notes": ["The remaining notes are on the crystal's structure and ground state.", "r²SCAN puts the magnetic metals Cr, Fe and Co too low in energy beside many of their compounds, so one that has been made can seem unstable, most of all where that element is among its competing phases.", "r²SCAN can give a metal moments that are too large, or that the real one lacks, and can choose the wrong order."], "values": {"log_moment_slope_with_log_volume": 2.8, "hydrostatic_bulk_modulus_GPa": 171}, "structure": {"cell": {"a": 3.52, "c": 25.98}, "sites": [["Y", "2a", 0, 0, 0], ["Y", "4e", 0, 0, 0.2986], ["Co", "8g", 0, 0.5, 0.1009], ["B", "4e", 0, 0, 0.1461], ["B", "4e", 0, 0, 0.4424], ["C", "2b", 0, 0, 0.5], ["C", "4e", 0, 0, 0.204]], "relaxed_in": "r²SCAN", "starting_structure": "a calculated one from the Open Quantum Materials Database"}, "ground_state": {"method": "r²SCAN", "program": "dft", "energy_above_hull_meV_per_atom": 58, "magnetic_order": "antiferromagnetic"}, "notes_on_the_results": {"notes": ["With 2% less and more volume (steps of 0.02 in ln V), and the shape and atoms relaxed, in the same magnetic order, the pressure changes by +3.57 and −3.28 GPa, which is a bulk modulus of 171 GPa. Each 1% of volume changes a by 0.32% and c by 0.36%.", "The integral of the spin density's size, which is 0.41 μB per atom, changes by −5.63% when squeezed and by +5.58% when stretched, so d ln m/d ln V is 2.80."]}, "run_times": {"this_property": ["r²SCAN relaxation in a fixed cell, 5 runs (14 atoms, 675 k-points, spin-polarised): from 27 s (2 steps) to 42 s (3 steps) on 16 vCPUs (AMD EPYC), summing to 3.0 min."]}}